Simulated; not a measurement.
{"formula": "BaCaGa4O8", "space_group": "P-31m", "property": "relaxed structure and formation energy", "method": {"name": "r²SCAN", "program": "dft", "known_error": "On oxides and halides in our tests, it missed measured formation enthalpies by 0.07 eV per atom and volumes by 1% on average. Its competing phases and elements may have used any of our builds. Put on one zero, their energies agreed within 0.13 meV per atom in nine of ten, but about one magnetic run in fifty ended in another state."}, "notes": ["A learned potential took the relaxation's first steps, and DFT finished it. No distortion of lower symmetry was looked for, except any that an order of spins or orbitals brings, so the crystal may be unstable against one.", "The hull is built from a list of measured and predicted phases of these elements, in the same method. Most of those were relaxed by a learned potential and then loosely by DFT, which in a few left the potential's cell as it was.", "A label such as O1 counts that element's sites, in the structure's order.", "The formation energy is relative to bcc Ba, fcc Ca, α-Ga and O₂ molecules.", "The gap in r²SCAN is typically 20 to 30% too narrow, by our tests."], "structure": {"cell": {"a": 5.346, "c": 7.74}, "sites": [["Ba", "1a", 0, 0, 0], ["Ca", "1b", 0, 0, 0.5], ["Ga", "4h", "1/3", "2/3", 0.2363], ["O", "2c", "1/3", "2/3", 0], ["O", "6k", 0.3378, 0, 0.3039]], "relaxed_in": "r²SCAN", "before_relaxation": {"source": "a calculated one from the Open Quantum Materials Database", "space_group": "P-31m", "cell": {"a": 5.349, "c": 7.739}, "sites": [["Ba", "1a", 0, 0, 0], ["Ca", "1b", 0, 0, 0.5], ["Ga", "4h", "1/3", "2/3", 0.2373], ["O", "2c", "1/3", "2/3", 0], ["O", "6k", 0.3354, 0, 0.3055]]}}, "values": {"formation_energy_eV_per_atom": -2.464, "energy_above_hull_meV_per_atom": 0, "cohesive_energy_eV_per_atom": 5.19, "band_gap_eV": 3.47, "gap_is_direct": false, "least_direct_gap_eV": 3.49, "density_g_per_cm3": 5.07, "volume_Å3_per_atom": 13.68, "magnetic_order": "none", "dimensions_of_bonding": 3, "is_polar": false, "nearest_neighbours_Å": {"Ga–O": 1.83, "Ca–O": 2.36, "Ba–O": 2.97}, "neighbours": {"Ba": "12 O (6 at 2.97 and 6 at 3.09 Å) [BaO₁₂ cuboctahedron]", "Ca": "6 O at 2.36 Å [CaO₆ octahedron, angles 83 to 97°]", "Ga": "4 O (1 at 1.83 and 3 at 1.85 Å) [GaO₄ tetrahedron]", "O1": "2 Ga at 1.83 Å (180° apart) and 3 Ba at 3.09 Å", "O2": "2 Ga at 1.85 Å (113° apart), 1 Ca at 2.36 Å and 1 Ba at 2.97 Å"}, "shortest_distances_of_other_pairs_Å": {"Ga–Ga": 3.09, "Ba–Ga": 3.59, "Ca–Ga": 3.7, "Ba–Ca": 3.87}, "lowest_mixture_of_other_formulas": [{"formula": "Ba2Ga6O11", "space_group": "Pnnm", "share_of_atoms": 0.452, "formation_energy_eV_per_atom": -2.368, "structure_is_from": "the Materials Project"}, {"formula": "Ca3Ga4O9", "space_group": "Cmm2", "share_of_atoms": 0.381, "formation_energy_eV_per_atom": -2.57, "structure_is_from": "the Materials Project"}, {"formula": "BaGa2O4", "space_group": "Cmc2_1", "share_of_atoms": 0.167, "formation_energy_eV_per_atom": -2.454, "structure_is_by_analogy": true}], "energy_above_that_mixture_meV_per_atom": -5}, "measured": ["Measured on BaCaGa4O8 (Imm2): volume 14.01 Å³/atom (293 K, diffraction)."], "notes_on_the_results": {"notes": ["Through its 12 O, Ba shares faces with 2 Ca, and edges with 6 Ba and 12 Ga. Through its 6 O, Ca shares faces with 2 Ba, and corners with 12 Ga. Through its 4 O, Ga shares edges with 3 Ba, and corners with 3 Ca and 4 Ga (Ga–O–Ga 113 to 180°).", "Another structure of this formula, a measured one (COD 2008101) in space group Imm2, lies 4 meV per atom below the crystal, which counts as a tie, and its volume is about 2% larger.", "No moments survive from a start with parallel spins.", "The band gap is indirect, from a point near k = (0.33, 0.33, 0.49) to Γ. The least direct gap lies at Γ. Here k is in the reciprocal axes of the conventional cell."]}, "run_times": {"relaxation_and_ground_state": ["The learned potential PET-MAD, first guess at the structure, which DFT may not use (14 atoms): 14 s on 4 vCPUs (AMD EPYC).", "r²SCAN single point, 2 runs (14 atoms): 8 s (48 k-points, spin-polarised) and 15 s (245 k-points) on 4 vCPUs (AMD EPYC).", "r²SCAN relaxation (14 atoms, 48 k-points, 5 steps): 15 s on 4 vCPUs (AMD EPYC).", "r²SCAN single point with band energies, 2 runs (14 atoms, 48 k-points): 7 s (bands at 15 k-points) and 12 s (bands at 54 k-points) on 4 vCPUs (AMD EPYC).", "Together these used 4.7 vCPU-minutes."]}}